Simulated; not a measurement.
{"guest": "W", "face": "ZrSi₂(021)", "about": "W in place of Zr, from the face inwards. That bears on whether it gathers at the face of a growing film of ZrSi2, or is buried in it. The face was cut from the crystal with a = 3.70, b = 14.79, c = 3.67 Å, with Si outermost.", "method": "Plane-wave PAW DFT in VASP 6.6.1, with its usual datasets at 450 eV. rev-vdW-DF2 made the structures, from the proposals of the learned potential PET-MAD. RPBE, BEEF-vdW and r²SCAN+rVV10 are single points on those, with all lengths scaled to each one's own lattice. The face is an ideal one, in a small cell with no other defect, and energies are electronic unless they say otherwise. The slab is Zr16Si32, 12.2 Å thick with its lowest 16 atoms held, in a cell of 0.61 nm² by 25.7 Å. Its k-mesh is 3×3 for structures and 4×5 shifted for energies, which are extrapolated from a Gaussian smearing of 0.2 eV, and have a dipole correction. The slab's runs have no spin, and each state was tested for a magnet from one start in rev-vdW-DF2. Against rev-vdW-DF2's, lengths are +0.7% in RPBE, +0.0% in BEEF-vdW, -0.2% in r²SCAN+rVV10. The guest is counted from solid W, and the atom that it replaces from solid Zr, which needn't be in equilibrium with this compound.", "search": "One Zr atom was replaced in each of 3 of its planes. At each site, PET-MAD relaxed 32 starts up to 1.5 Å off the site, and DFT the lowest one or two that stayed within 2.4 Å of it and left the other atoms on theirs. Any structure in which whole planes of the film had slid was set aside, even if lower, since these values are for the unfaulted film. The guest may be lower between the atoms, on top of the face, or where a neighbour has filled the site, none of which is sought here, and nor is any barrier.", "known_errors": ["Our check against measurements, mostly quoted ones, had only lone atoms in pure metals, with no halogen and only two on a lattice site. It added the interstitials' zero-point energies. For the deepest H's energy against the enthalpy of solution in the bulk, in 14 cases (H), rev-vdW-DF2 was off by a mean 0.11 eV (24% of their mean size), and by 21% in the changes between them, which met our mark. The first figure is 42% in RPBE, 52% in BEEF-vdW and 23% in r²SCAN+rVV10. For the face's state against the deepest, beside the enthalpy of segregation, in 15 cases (C, S, Si and H), rev-vdW-DF2 was off by a mean 0.29 eV (23% of their mean size), and by 56% in the changes between them, which missed our mark. The first figure is 25% in RPBE, 25% in BEEF-vdW and 30% in r²SCAN+rVV10. Those on a lattice site were off by 0.70 eV (50%) and 0.75 eV (79%), against measurements that we had marked beforehand as weak.", "In random samples, the differences between a case's states and tops moved by a mean 0.01 eV (1% of their mean size) and at most 0.10 eV, in 174 cases, with two more k-points each way in rev-vdW-DF2. Lone atoms' formation energies then moved by a mean 0.01 eV (1% of their mean size) and at most 0.14 eV, in 171 cases. The Bader charges' grid wasn't tested.", "Our DFT code, a second code with its own datasets, differed on the energies between states and tops by a mean 0.02 eV (1% of their mean size) and at most 0.14 eV, in 122 cases, and in r²SCAN+rVV10 by a mean 0.02 eV (1% of their mean size) and at most 0.15 eV, in 122 cases. It didn't repeat the formation energies.", "On lattice sites, a larger slab moved those differences in rev-vdW-DF2 by a mean 0.11 eV (13% of their mean size) and at most 0.53 eV, in 18 cases, and the formation energies by a mean 0.09 eV (5% of their mean size) and at most 0.59 eV, in 20 cases.", "Between the atoms, a larger slab moved those differences in rev-vdW-DF2 by a mean 0.08 eV (4% of their mean size) and at most 0.37 eV, in 9 cases, and the formation energies by a mean 0.05 eV (4% of their mean size) and at most 0.20 eV, in 9 cases.", "With three times the starts, on the same potential, 1 of 119 states and 1 of 15 tops were new or over 0.05 eV lower."], "sites": [{"site_under_the_outermost_atoms_Å": 1.1, "the_guest_lies": "in the site", "formation_energy_eV": {"rev-vdW-DF2": 1.76, "RPBE": 1.67, "BEEF-vdW": 1.66, "r²SCAN+rVV10": 1.87, "range": "0.21 eV, 12% of their mean size", "signs": "agree"}, "energy_over_that_at_4.6_Å_eV": {"rev-vdW-DF2": -0.62, "RPBE": -0.61, "BEEF-vdW": -0.62, "r²SCAN+rVV10": -0.69, "range": "0.08 eV, 13% of their mean size", "signs": "agree"}, "in_rev-vdW-DF2": {"move_off_the_site_Å": 0.31, "height_over_the_clean_face's_outermost_atoms_Å": -1.4, "nearest_neighbours_Å": {"Si": [2.53, 2.55, 2.56, 2.63, 2.71, 2.71, 2.72, 2.72]}, "bader_charge_e": 0.25, "largest_move_of_a_film_atom_Å": 0.28, "it_and_its_neighbours_Å": "W 0.00 0.00 -1.40; Si -1.04 -0.22 -3.70; Si 1.88 -1.43 -2.35; Si 1.11 2.10 -2.35; Si -2.38 -0.55 -0.42; Si -2.26 1.39 -1.94; Si 1.26 1.96 -0.01; Si -1.46 -2.22 -1.95; Si 1.98 -1.24 0.00"}}, {"site_under_the_outermost_atoms_Å": 4.3, "the_guest_lies": "in the site", "formation_energy_eV": {"rev-vdW-DF2": 2.33, "RPBE": 2.24, "BEEF-vdW": 2.25, "r²SCAN+rVV10": 2.52, "range": "0.28 eV, 12% of their mean size", "signs": "agree"}, "energy_over_that_at_4.6_Å_eV": {"rev-vdW-DF2": -0.06, "RPBE": -0.04, "BEEF-vdW": -0.04, "r²SCAN+rVV10": -0.04, "range": "0.02 eV, of values near zero", "signs": "agree"}, "in_rev-vdW-DF2": {"move_off_the_site_Å": 0.14, "height_over_the_clean_face's_outermost_atoms_Å": -4.41, "nearest_neighbours_Å": {"Si": [2.64, 2.64, 2.65, 2.66, 2.71, 2.71, 2.71, 2.72, 3.18, 3.19]}, "bader_charge_e": 0.29, "largest_move_of_a_film_atom_Å": 0.15, "it_and_its_neighbours_Å": "W 0.00 0.00 -4.41; Si 0.41 -1.74 -2.47; Si -0.37 1.75 -2.47; Si 1.92 -1.40 -5.59; Si 1.15 2.09 -5.58; Si -2.55 -0.57 -3.69; Si -2.15 1.39 -5.30; Si -0.96 -0.22 -6.94; Si -1.37 -2.17 -5.30; Si 2.67 -1.28 -3.25; Si 1.88 2.30 -3.24"}}, {"site_under_the_outermost_atoms_Å": 4.6, "the_guest_lies": "in the site", "formation_energy_eV": {"rev-vdW-DF2": 2.39, "RPBE": 2.28, "BEEF-vdW": 2.28, "r²SCAN+rVV10": 2.56, "range": "0.28 eV, 12% of their mean size", "signs": "agree"}, "in_rev-vdW-DF2": {"move_off_the_site_Å": 0.08, "height_over_the_clean_face's_outermost_atoms_Å": -4.65, "nearest_neighbours_Å": {"Si": [2.64, 2.64, 2.67, 2.68, 2.69, 2.73, 2.73, 2.8, 2.98, 2.99]}, "bader_charge_e": 0.28, "largest_move_of_a_film_atom_Å": 0.11, "it_and_its_neighbours_Å": "W 0.00 0.00 -4.65; Si -0.35 1.77 -6.58; Si 0.43 -1.75 -6.58; Si -1.79 1.43 -3.28; Si -1.03 -2.06 -3.28; Si 2.54 0.57 -5.31; Si 2.15 -1.39 -3.71; Si 1.36 2.17 -3.71; Si 0.93 0.20 -2.01; Si -2.50 1.31 -5.61; Si -1.71 -2.25 -5.62"}}], "run_times": ["rev-vdW-DF2 single points on a crystal at several volumes in VASP, 3 runs (1 to 6 atoms): 289 to 877 s each on 16 vCPUs (AMD EPYC, Intel Xeon).", "RPBE single points on a crystal at several volumes in VASP, 3 runs (1 to 6 atoms): 21 to 248 s each on 16 vCPUs (AMD EPYC, Intel Xeon).", "BEEF-vdW single points on a crystal at several volumes in VASP, 3 runs (1 to 6 atoms): 228 to 932 s each on 16 vCPUs (Intel Xeon).", "r²SCAN+rVV10 single points on a crystal at several volumes in VASP, 3 runs (1 to 6 atoms): 94 to 2,069 s each on 16 vCPUs (AMD EPYC).", "a search with the learned potential PET-MAD, 4 runs (48 atoms): 33 to 37 s each on 16 vCPUs (AMD EPYC, Intel Xeon).", "rev-vdW-DF2 relaxation of a slab in VASP, with the learned potential PET-MAD choosing the steps, 5 runs (48 atoms): 374 to 955 s each on 16 vCPUs (AMD EPYC).", "rev-vdW-DF2 single point on a slab in VASP, with Bader's charges by critic2, 4 runs (48 atoms): 374 to 569 s each on 16 vCPUs (AMD EPYC, Intel Xeon).", "RPBE, BEEF-vdW and r²SCAN+rVV10 single points on a slab in VASP, 4 runs (48 atoms): 1,363 to 2,644 s each on 16 vCPUs (AMD EPYC).", "rev-vdW-DF2 test for spin in VASP, 4 runs (48 atoms): 939 to 1,289 s each on 16 vCPUs (AMD EPYC)."]}